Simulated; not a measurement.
{"formula": "InGa7O12", "space_group": "P-1", "property": "core-level binding energy in X-ray photoemission", "of": {"line": "O 1s"}, "method": {"name": "HSE06 without the valence electrons' spin–orbit coupling, with a core electron taken out of one atom in a supercell of 80 atoms, and the valence electrons relaxed (ΔSCF)", "program": "dft", "known_error": "In our tests without moments, this calculation in HSE06 missed 25 measured lines of B to Ti by 0.45 eV on average, mostly on the low side."}, "notes": ["The hole leaves the supercell charged. The DFT code adds 0.53 eV for its periodic images, with the electrons' permittivity of 3.7 to 3.9 that it gives in r²SCAN.", "Counted from the valence band's top, an energy tells as much of that top as of the atom's charge, and a spectrum that is counted from the Fermi level would lie higher.", "The sites of O are numbered as the structure lists them, and a value without a site is the mean over its atoms.", "The energies are the calculation's own, with no measured line to set their scale. In the supercell, the DFT code's search for a lower state of the electrons was off. Satellites, vibrations and surfaces are left out.", "The remaining notes are on the crystal's structure and ground state.", "The gap in r²SCAN is typically 20 to 30% too narrow, by our tests."], "structure": {"cell": {"a": 7.648, "b": 7.747, "c": 8.508, "alpha": 72.23, "beta": 75.52, "gamma": 67.08}, "sites": [["In", "2i", 0.0227, 0.2895, 0.2882], ["Ga", "2i", 0.0923, 0.0959, 0.7071], ["Ga", "2i", 0.1645, 0.6662, 0.0469], ["Ga", "2i", 0.2274, 0.4593, 0.4589], ["Ga", "2i", 0.2801, 0.0402, 0.0355], ["Ga", "2i", 0.3498, 0.8414, 0.4509], ["Ga", "2i", 0.4175, 0.4071, 0.7948], ["Ga", "2i", 0.4774, 0.2107, 0.2099], ["O", "2i", 0.0352, 0.3173, 0.536], ["O", "2i", 0.0561, 0.2724, 0.0384], ["O", "2i", 0.1259, 0.8711, 0.1334], ["O", "2i", 0.1369, 0.8988, 0.6093], ["O", "2i", 0.2163, 0.4606, 0.6877], ["O", "2i", 0.2259, 0.4456, 0.2201], ["O", "2i", 0.3023, 0.0197, 0.8104], ["O", "2i", 0.3021, 0.0537, 0.2687], ["O", "2i", 0.3708, 0.6182, 0.8786], ["O", "2i", 0.3724, 0.6361, 0.3702], ["O", "2i", 0.4452, 0.2248, 0.4411], ["O", "2i", 0.4649, 0.1912, 0.973]], "relaxed_in": "r²SCAN", "starting_structure": "an ordered model of a disordered alloy, made by putting other elements into a structure from the Materials Project or the Crystallography Open Database and relaxing it with the learned potential PET-OMat"}, "values": {"binding_energy_from_the_valence_band_top_eV": 526.98, "binding_energy_from_the_valence_band_top_by_site_eV": {"O1": 527.03, "O2": 526.7, "O3": 527.1, "O4": 527.04, "O5": 526.65, "O6": 527.07, "O7": 526.82, "O8": 527.1, "O9": 527.24, "O10": 527.1, "O11": 526.83, "O12": 527.1}, "counted_from": "the valence band's top"}, "ground_state": {"method": "r²SCAN", "program": "dft", "energy_above_hull_meV_per_atom": 7, "magnetic_order": "none"}, "notes_on_the_results": {"notes": ["The same calculation in plain r²SCAN gives a mean of 528.51 eV. Part of that difference is the core's own, and alike in all of the element's crystals."]}, "run_times": {"this_property": ["HSE06 single point (40 atoms, 12 k-points): 37 s on 16 vCPUs (AMD EPYC).", "r²SCAN DFPT permittivity and Born charges with their ground state (40 atoms, 48 k-points, further k-points of its own for the field's response): 3.6 min on 16 vCPUs (AMD EPYC).", "pydefect, image-charge correction: 3 s on 4 vCPUs (AMD EPYC).", "HSE06 ΔSCF core-level binding energy from a ground state and a spin-polarised core-hole run, 12 runs (80 atoms, 6 k-points): 19 to 25 min each on 32 vCPUs (AMD EPYC), summing to 4.4 h.", "r²SCAN single point (40 atoms, 12 k-points): 33 s on 4 vCPUs (Intel Xeon).", "r²SCAN ΔSCF core-level binding energy from a ground state and a spin-polarised core-hole run, 12 runs (80 atoms, 6 k-points): 88 s to 2.5 min each on 16 vCPUs (AMD EPYC), summing to 20 min.", "Together these used 147 vCPU-hours."]}}